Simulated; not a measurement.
{"formula": "FrV(PO4)2", "space_group": "C2/m", "property": "lattice thermal conductivity", "of": {"temperature_K": 300}, "method": {"name": "harmonic phonons by finite displacements in r²SCAN+U", "program": "Our DFT code for the forces and phonopy 4.13 for the interpolation, with our own scripts for the force constants and sums", "known_error": "In our tests of r²SCAN, 11 of 136 crystals with a measured structure had an imaginary mode, and in 7 crystals whose lowest mode was at 20i to 73i cm⁻¹, VASP's lay within 9 cm⁻¹ of it."}, "notes": ["Wavevectors q are in the reciprocal axes of the conventional cell.", "The vibrations are calculated without spin–orbit coupling, which can shift them with such heavy atoms.", "The remaining notes are on the crystal's structure and ground state.", "Nearly all the compounds of Fr from which the hull is built are copies of like elements' compounds, so a missing competing phase is likelier than usual.", "In our tests on oxides, the gap in r²SCAN with a U missed measured ones by 0.5 eV on average, and was about as often too wide as too narrow."], "structure": {"cell": {"a": 8.251, "b": 5.124, "c": 9.027, "beta": 95.02}, "sites": [["Fr", "2a", 0, 0, 0], ["V", "2c", 0, 0, 0.5], ["P", "4i", 0.3665, 0, 0.6761], ["O", "4i", 0.2176, 0, 0.557], ["O", "4i", 0.3212, 0, 0.8314], ["O", "8j", 0.0298, 0.2573, 0.3572]], "relaxed_in": "r²SCAN+U (U = 1 eV on V)", "starting_structure": "a guess, made by putting other elements into another crystal's structure, with its cell estimated from like compounds, by learned potentials and a fit to DFT's volumes"}, "values": {"conductivity_W_per_m_K": null}, "ground_state": {"method": "r²SCAN+U", "program": "our DFT code", "energy_above_hull_meV_per_atom": 21, "magnetic_order": "none"}, "notes_on_the_results": {"notes": ["No conductivity was calculated, since the Boltzmann equation needs every phonon to be real.", "There are imaginary modes at 3 of the 6 wavevectors that were calculated. The lowest calculated mode is 56i cm⁻¹ at q = (1, 0, 1/2). It has 96% of its kinetic energy on O. O moves furthest. So the crystal would distort at 0 K, unless zero-point motion prevents it. Heat can make such a structure stable, which harmonic phonons can't show. The interpolation between the waves goes down to 72i cm⁻¹, which may be its own error."]}, "run_times": {"this_property": ["Our DFT code, r²SCAN+U single point, 27 runs (12 atoms, 128 k-points): 51 s to 2.0 min each on 4 vCPUs (Intel Xeon), summing to 49 min.", "Our DFT code, r²SCAN+U single point, 74 runs (24 atoms, 64 k-points): 24 s to 3.5 min each on 16 vCPUs, summing to 76 min.", "Our DFT code, r²SCAN+U DFPT permittivity and Born charges with their ground state (12 atoms, 128 k-points, 256-point k-mesh for the field's response in a reduced basis, 1,080-point k-mesh for the sum of the electric susceptibility): 5.5 min on 16 vCPUs (Intel Xeon).", "phonopy, phonon spectrum and thermal properties from given force constants (12 atoms): 5 s on 4 vCPUs (AMD EPYC).", "phonopy, phonon density of states from given force constants (12 atoms): 3 s on 4 vCPUs (AMD EPYC).", "Together these used 25 vCPU-hours."]}}